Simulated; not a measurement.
{"formula": "Au(O2)F", "space_group": "C222_1", "property": "spin–orbit splittings at the band edges", "method": {"name": "r²SCAN with spin–orbit coupling", "program": "dft", "known_error": "In our tests on 11 semiconductors with no atom heavier than tellurium, r²SCAN's split-off energies were typically 5% under the measured ones (in Carrier and Wei, arXiv:cond-mat/0403409), while its gaps are usually too narrow, and its spin splittings have had only one test against measurement (Sakano et al., arXiv:1205.3005)."}, "notes": ["The bands, and so the gap, were made self-consistent with spin–orbit coupling, with no atom moved.", "The ground state's gap with the coupling is from another run, whose band edges were sought in another way.", "Coordinates of k are in the reciprocal axes of the conventional cell."], "caution": "Some of these results are doubtful; see the notes after them.", "values": {"r²SCAN_gap_without_the_coupling_eV": 1.01, "r²SCAN_gap_with_the_coupling_eV": 0.93, "valence_top_at": "near k = (0.88, 0, 0)", "conduction_bottom_at": "near k = (0.19, 0.02, 0)", "valence_spin_splitting_meV": 110, "valence_spin_splitting_coefficient_α_eV_Å": 0.49, "conduction_spin_splitting_meV": 88}, "structure": {"cell": {"a": 6.755, "b": 7.639, "c": 4.172}, "sites": [["Au", "4a", 0.2246, 0, 0], ["O", "8c", 0.0952, 0.3643, 0.7847], ["F", "4b", 0, 0.1277, 0.25]], "relaxed_in": "r²SCAN+rVV10", "starting_structure": "a calculated one from the Open Quantum Materials Database"}, "ground_state": {"method": "r²SCAN+rVV10", "program": "dft", "energy_above_hull_meV_per_atom": 145, "magnetic_order": "none"}, "notes_on_the_results": {"notes": ["r²SCAN's gap with the coupling, 0.93 eV, is well under HSE06's with spin–orbit coupling, 1.82, which can make the spin splittings many times too large.", "Without the coupling, neither edge is a threefold level that lies clear of the other bands, so no split-off energy is given.", "Spins at the valence edge: the band's two branches lie 108 meV apart. The edge lies 0.116 Å⁻¹ from the zone-boundary point k = (0, 1, 0), where time reversal makes them meet, and 30 meV higher than the band there. Near that point they part by 2αk, with a linear coefficient α of 0.49 eV Å along [1 0 0], 0.28 along [0 0 1], and 0.12 at right angles to both. The spins point towards the point or away from it, in a radial pattern, one way where k lies along [1 0 0] and the other way where it lies across that. Their component along any one axis makes up at most 75% of their squared length, with each direction of k weighted by its splitting squared. But the spin–orbit field that splits the branches keeps less to one axis than the spins do, since they follow it more fully along some axes than along others. The field's share, which is the largest α² over the sum of α² along α's three principal axes, is 72%, and counts as the overall share. Rashba's pattern makes up 0% of the spins' squared length, with the same weights.", "Spins at the conduction edge: the band's two branches lie 88 meV apart. The edge lies 0.175 Å⁻¹ from Γ, where time reversal makes them meet, and 150 meV lower than the band there. That is more than the splitting, so the edge has been moved by something else, and no linear coefficient describes it. Close to Γ the band's branches part by 2αk, with α of 0.93 eV Å along [1 0 0], 0.35 along [0 0 1], and next to nothing at right angles to both, which doesn't count as the edge's.", "The remaining notes are on the crystal's structure and ground state.", "The crystal's relaxation began in space group P2_1 with 8 atoms in the primitive cell, and ended within 0.03 Å of the higher symmetry of space group C222_1.", "In our tests on compounds of Rh, Ir, Pd, Pt or Au with oxygen or a halogen, so narrow a gap in r²SCAN+rVV10 was typically 45 to 65% narrower than HSE06's, which may itself be too wide."]}, "run_times": {"this_property": ["r²SCAN single point, 2 runs (8 atoms): 7 s (90 k-points) and 17 s (360 k-points) on 4 vCPUs (AMD EPYC).", "r²SCAN single point with band energies, 2 runs (8 atoms, 90 k-points): 10 s (bands at 27 k-points) and 21 s (bands at 173 k-points) on 4 vCPUs (AMD EPYC).", "r²SCAN+SOC single point with band energies (8 atoms, 90 k-points, with a search for the band edges over many further k-points): 18 s on 16 vCPUs (AMD EPYC).", "Together these used 8.5 vCPU-minutes."]}}